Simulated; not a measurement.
{"formula": "Nb5Ge3B", "space_group": "P6_3/mcm", "property": "Bader charges", "method": {"name": "r²SCAN, with Bader's analysis of the density", "program": "our DFT code", "known_error": "In our tests on over 100 crystals, our DFT code's and VASP's mean charges of an element differed by 0.01 e in the median, and by about 0.3 e at most, in perchlorates, where our DFT code's match a calculation with all the electrons."}, "notes": ["Sites are numbered by element in the order of the structure's list, and are given only where an element's atoms differ by 0.05 e or more.", "A Bader charge is not an oxidation state: in a salt it's usually smaller, and in an alloy it also counts how the atoms share the space.", "Our own script averages the atoms' charges, and gives any maximum of the density on a bond between two like atoms of a non-metal or metalloid to those atoms.", "Electrons between the atoms, as in an electride, count as an atom's unless the density has a maximum there."], "values": {"mean_charges_e": {"Nb": 0.97, "Ge": -1.18, "B": -1.33}, "charges_of_unlike_sites_e": {"Nb1": 0.77, "Nb2": 1.1}, "mean_basin_volumes_Å3": {"Nb": 14.3, "Ge": 18.5, "B": 11.4}}, "structure": {"cell": {"a": 7.743, "c": 5.325}, "sites": [["Nb", "4d", "1/3", "2/3", 0], ["Nb", "6g", 0.2442, 0, 0.25], ["Ge", "6g", 0.5993, 0, 0.25], ["B", "2b", 0, 0, 0]], "relaxed_in": "r²SCAN", "starting_structure": "a calculated one from the Materials Project"}, "ground_state": {"method": "r²SCAN", "program": "our DFT code", "energy_above_hull_meV_per_atom": 0, "magnetic_order": "none"}, "run_times": {"this_property": ["Our DFT code, r²SCAN single point with Bader charges (18 atoms, 490 k-points): 16 s on 16 vCPUs (AMD EPYC)."]}}